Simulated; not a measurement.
{"formula": "Sr2Si5N8", "space_group": "Pmn2_1", "property": "the band gap in LAK, TASK, mTASK or HLE17, semilocal stand-ins for a hybrid", "method": {"name": "a meta-GGA made for gaps, starting from the crystal as relaxed in r²SCAN", "program": "VASP 6.6.1", "settings": {"functional": "mTASK"}, "run_in": "mTASK", "in_general": "Each meta-GGA is self-consistent on the ground state's structure and magnetic order, without spin–orbit coupling. Against measured gaps, our mean signed errors for s–p semiconductors and for insulators over 4.5 eV were: TASK +0.1 and −0.5 eV, mTASK +0.4 and +0.5, LAK −0.2 and −2.4, HLE17 −0.3 and −1.7, and r²SCAN −0.6 and −2.5. All were low for oxides with empty d shells, and TASK averaged −0.7 in oxides and fluorides. VASP gives the levels, and our own scripts find the band edges. Any check in GPAW calls Libxc through a wrapper of our own for LAK and HLE17, and makes some of its PAW files afresh."}, "values": {"band_gap_in_mTASK_in_eV": 5.21, "excess_of_the_least_direct_gap_over_the_band_gap_in_mTASK_in_eV": 0.01}, "structure": {"cell": {"a": 5.707, "b": 6.834, "c": 9.331}, "sites": [["Sr", "2a", 0, 0.117, 0], ["Sr", "2a", 0, 0.1285, 0.3682], ["Si", "2a", 0, 0.5801, 0.9071], ["Si", "2a", 0, 0.5982, 0.4663], ["Si", "2a", 0, 0.9453, 0.6907], ["Si", "4b", 0.2482, 0.6672, 0.1854], ["N", "2a", 0, 0.414, 0.5951], ["N", "2a", 0, 0.5746, 0.0965], ["N", "2a", 0, 0.8093, 0.8462], ["N", "2a", 0, 0.8255, 0.5299], ["N", "4b", 0.2473, 0.0872, 0.6964], ["N", "4b", 0.2494, 0.5559, 0.3573]], "relaxed_in": "r²SCAN", "starting_structure": "a calculated one from the Materials Project"}, "notes_on_the_results": {"notes": ["Band gap in mTASK, by VASP, on the structure that r²SCAN gave: 5.21 eV, indirect, from a point near k = (0, 0.13, 0) to the zone-boundary point k = (0, 0.5, 0). The least direct gap is 5.23 eV, at a point near k = (0, 0.2, 0). Here k is in the reciprocal axes of the conventional cell.", "Band gap in r²SCAN itself, by our DFT code in the ground state: 3.73 eV, indirect, from a point near k = (0, 0.2, 0) to the zone-boundary point k = (0, 0.5, 0)."]}, "run_times": {"this_calculation": ["VASP, mTASK ground state and band-edge search (30 atoms, 36 k-points): 8.0 min on 16 vCPUs (AMD EPYC)."]}}